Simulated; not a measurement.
{"material": "amorphous Ba₂Lu₂O₅ on GaN", "family": "amorphous insulators on GaN and silicon carbide", "design": {"channel": "GaN", "host": "Lu", "guest": "Ba", "share": 0.5, "nitrogen": 0}, "what": "one periodic stack of amorphous Ba₂Lu₂O₅ and GaN(0001), with two interfaces", "formula": "Ba22Ga120Lu22H18N120O64", "method": "Quenched from the melt with the learned potential PET-MAD, and partly relaxed in r²SCAN with the channel's inner planes held. The barriers use this stack's line-up, HSE06 edges for the channel, and dielectric-dependent PBE0 edges for the vibrating glass. The channel is two mirrored halves, whose backs are capped with hydrogen and face each other across a gap.", "check_against_measurements": {"summary": "Barriers for holes were compared with 18 photoemission values from three groups, mostly of simple oxides on GaN. A change of insulator within one group's values was 0.63 eV off, against 1.03 eV for predicting no change, but among the metal oxides alone it was hardly better than predicting no change. Barriers for electrons failed the same check (1.6 eV off, no better than no change), and oxynitrides, the interface's own dipole and the other properties are unchecked.", "properties": {"barrier for holes": {"bar": "missed, with an error in a change of 0.63 eV, where 0.5 was allowed and predicting no change gives 1.03", "least_change_taken_as_resolved": "0.65 eV"}}, "failed": {"barrier for electrons": "an error in a change of 1.63 eV, against a bar of 0.50 and 1.60 for predicting no change"}}, "known_limit": "Against 12 measured cases on GaN and SiC, ten of this method's conduction edges were within about 0.8 eV, as often high as low. MgO's was about 3 eV too low, and that of an oxide of Al and Ti 1.5 eV too high. So a change in the barrier for electrons between insulators was no better than predicting none.", "caveats": ["By our own rule, a cell is partly crystallised if its cations' strongest Bragg peak is over half a perfect crystal's. Glassy ones have 0.15 to 0.4 of it, and some lie between.", "The hybrid's gaps of these glasses can miss those of real films by about 2 eV either way. Silica's is 9.9 eV against a measured 8.9 (Afanas'ev and Stesmans, 2000), and MgO's barriers on GaN are 2.3 eV for holes and 0.1 for electrons, against a measured 1.2 and 2.8 (Supardan and colleagues, 2019)."], "quench_ps": 13.8, "partly_crystallised": false, "strongest_bragg_peak_of_the_cations": 0.352, "barriers_ev": {"electrons": 2.253, "holes": -0.54}, "r2scan_gap_at_one_k_point_ev": 0.977, "largest_force_left_ev_angstrom": 0.051, "structure_from_learned_potential": {"lattice_angstrom": [[9.567, 5.524, 0.0], [-9.567, 5.524, 0.0], [0.0, 0.0, 50.48]], "sites_fractional": [["Ga", 0.9996, 0.4978, 0.5566], ["Ga", 0.1742, 0.8368, 0.5592], ["Ga", 0.0069, 0.0194, 0.5553], ["Ga", 0.1518, 0.3195, 0.5531], ["Ga", 0.3309, 0.665, 0.5486], ["Ga", 0.3308, 0.157, 0.5552], ["Ga", 0.4983, 0.4986, 0.56], ["Ga", 0.6808, 0.8349, 0.5574], ["Ga", 0.5134, 0.0022, 0.5566], ["Ga", 0.6718, 0.3359, 0.5488], ["Ga", 0.8387, 0.6719, 0.5603], ["Ga", 0.8561, 0.1692, 0.5513], ["N", 0.1641, 0.6668, 0.5429], ["N", 0.3433, 0.9962, 0.5432], ["N", 0.1763, 0.17, 0.5404], ["N", 0.3279, 0.4933, 0.5446], ["N", 0.5062, 0.8298, 0.5444], ["N", 0.5, 0.3312, 0.5447], ["N", 0.6672, 0.661, 0.5451], ["N", 0.8339, 0.9961, 0.5405], ["N", 0.6811, 0.1707, 0.5435], ["N", 0.837, 0.5068, 0.5435], ["N", 0.0063, 0.8429, 0.5464], ["N", 0.0038, 0.3429, 0.5397], ["Ga", 0.1643, 0.6671, 0.5039], ["Ga", 0.3336, 0.9984, 0.5048], ["Ga", 0.1672, 0.1661, 0.5029], ["Ga", 0.3332, 0.4973, 0.5041], ["Ga", 0.5032, 0.8349, 0.5042], ["Ga", 0.4976, 0.3331, 0.5044], ["Ga", 0.6674, 0.6656, 0.5059], ["Ga", 0.8333, 0.9982, 0.5028], ["Ga", 0.6679, 0.1656, 0.5035], ["Ga", 0.836, 0.5037, 0.5041], ["Ga", 0.0009, 0.8347, 0.506], ["Ga", 0.0008, 0.3355, 0.5023], ["N", 0.0, 0.5, 0.4917], ["N", 0.1667, 0.8333, 0.4917], ["N", 0.0, 0.0, 0.4917], ["N", 0.1667, 0.3333, 0.4917], ["N", 0.3333, 0.6667, 0.4917], ["N", 0.3333, 0.1667, 0.4917], ["N", 0.5, 0.5, 0.4917], ["N", 0.6667, 0.8333, 0.4917], ["N", 0.5, 0.0, 0.4917], ["N", 0.6667, 0.3333, 0.4917], ["N", 0.8333, 0.6667, 0.4917], ["N", 0.8333, 0.1667, 0.4917], ["Ga", 0.0, 0.5, 0.4529], ["Ga", 0.1667, 0.8333, 0.4529], ["Ga", 0.0, 0.0, 0.4529], ["Ga", 0.1667, 0.3333, 0.4529], ["Ga", 0.3333, 0.6667, 0.4529], ["Ga", 0.3333, 0.1667, 0.4529], ["Ga", 0.5, 0.5, 0.4529], ["Ga", 0.6667, 0.8333, 0.4529], ["Ga", 0.5, 0.0, 0.4529], ["Ga", 0.6667, 0.3333, 0.4529], ["Ga", 0.8333, 0.6667, 0.4529], ["Ga", 0.8333, 0.1667, 0.4529], ["N", 0.1667, 0.6667, 0.4402], ["N", 0.3333, 1.0, 0.4402], ["N", 0.1667, 0.1667, 0.4402], ["N", 0.3333, 0.5, 0.4402], ["N", 0.5, 0.8333, 0.4402], ["N", 0.5, 0.3333, 0.4402], ["N", 0.6667, 0.6667, 0.4402], ["N", 0.8333, 1.0, 0.4402], ["N", 0.6667, 0.1667, 0.4402], ["N", 0.8333, 0.5, 0.4402], ["N", 0.0, 0.8333, 0.4402], ["N", 1.0, 0.3333, 0.4402], ["Ga", 0.1667, 0.6667, 0.4015], ["Ga", 0.3333, 1.0, 0.4015], ["Ga", 0.1667, 0.1667, 0.4015], ["Ga", 0.3333, 0.5, 0.4015], ["Ga", 0.5, 0.8333, 0.4015], ["Ga", 0.5, 0.3333, 0.4015], ["Ga", 0.6667, 0.6667, 0.4015], ["Ga", 0.8333, 1.0, 0.4015], ["Ga", 0.6667, 0.1667, 0.4015], ["Ga", 0.8333, 0.5, 0.4015], ["Ga", 0.0, 0.8333, 0.4015], ["Ga", 1.0, 0.3333, 0.4015], ["N", 0.0, 0.5, 0.3888], ["N", 0.1667, 0.8333, 0.3888], ["N", 0.0, 0.0, 0.3888], ["N", 0.1667, 0.3333, 0.3888], ["N", 0.3333, 0.6667, 0.3888], ["N", 0.3333, 0.1667, 0.3888], ["N", 0.5, 0.5, 0.3888], ["N", 0.6667, 0.8333, 0.3888], ["N", 0.5, 0.0, 0.3888], ["N", 0.6667, 0.3333, 0.3888], ["N", 0.8333, 0.6667, 0.3888], ["N", 0.8333, 0.1667, 0.3888], ["Ga", 0.0, 0.5, 0.35], ["Ga", 0.1667, 0.8333, 0.35], ["Ga", 0.0, 0.0, 0.35], ["Ga", 0.1667, 0.3333, 0.35], ["Ga", 0.3333, 0.6667, 0.35], ["Ga", 0.3333, 0.1667, 0.35], ["Ga", 0.5, 0.5, 0.35], ["Ga", 0.6667, 0.8333, 0.35], ["Ga", 0.5, 0.0, 0.35], ["Ga", 0.6667, 0.3333, 0.35], ["Ga", 0.8333, 0.6667, 0.35], ["Ga", 0.8333, 0.1667, 0.35], ["N", 0.1667, 0.6667, 0.3373], ["N", 0.3333, 1.0, 0.3373], ["N", 0.1667, 0.1667, 0.3373], ["N", 0.3333, 0.5, 0.3373], ["N", 0.5, 0.8333, 0.3373], ["N", 0.5, 0.3333, 0.3373], ["N", 0.6667, 0.6667, 0.3373], ["N", 0.8333, 1.0, 0.3373], ["N", 0.6667, 0.1667, 0.3373], ["N", 0.8333, 0.5, 0.3373], ["N", 0.0, 0.8333, 0.3373], ["N", 1.0, 0.3333, 0.3373], ["H", 0.3333, 1.0, 0.3171], ["H", 0.1667, 0.1667, 0.3171], ["H", 0.3333, 0.5, 0.3171], ["H", 0.5, 0.8333, 0.3171], ["H", 0.6667, 0.6667, 0.3171], ["H", 0.6667, 0.1667, 0.3171], ["H", 0.8333, 0.5, 0.3171], ["H", 0.0, 0.8333, 0.3171], ["H", 1.0, 0.3333, 0.3171], ["Ga", 0.9993, 0.5, 0.008], ["Ga", 0.163, 0.8412, 0.9981], ["Ga", 0.9915, 0.9945, 0.0001], ["Ga", 0.1687, 0.3279, 0.9975], ["Ga", 0.3228, 0.6584, 0.9968], ["Ga", 0.3306, 0.1635, 0.011], ["Ga", 0.4948, 0.4956, 0.9972], ["Ga", 0.6645, 0.832, 0.0063], ["Ga", 0.5004, 0.9994, 0.9995], ["Ga", 0.6614, 0.327, 0.9979], ["Ga", 0.8336, 0.6623, 0.9981], ["Ga", 0.8325, 0.172, 0.9993], ["N", 0.1645, 0.6727, 0.0121], ["N", 0.3333, 0.9962, 0.0138], ["N", 0.16, 0.1601, 0.0137], ["N", 0.33, 0.497, 0.0116], ["N", 0.4926, 0.8263, 0.0116], ["N", 0.4996, 0.3333, 0.0132], ["N", 0.665, 0.6627, 0.0113], ["N", 0.8285, 0.0032, 0.0134], ["N", 0.665, 0.1656, 0.013], ["N", 0.8273, 0.4936, 0.0127], ["N", 0.9944, 0.83, 0.013], ["N", 0.0047, 0.3338, 0.0128], ["Ga", 0.1691, 0.6699, 0.0516], ["Ga", 0.3333, 0.9963, 0.0527], ["Ga", 0.1628, 0.1662, 0.0526], ["Ga", 0.333, 0.4997, 0.0503], ["Ga", 0.4974, 0.8322, 0.0514], ["Ga", 0.5036, 0.3368, 0.0522], ["Ga", 0.6666, 0.6645, 0.0513], ["Ga", 0.8339, 0.0018, 0.0522], ["Ga", 0.6667, 0.1669, 0.0511], ["Ga", 0.8306, 0.4993, 0.0519], ["Ga", 0.9996, 0.8327, 0.0511], ["Ga", 0.0009, 0.3314, 0.052], ["N", 0.0, 0.5, 0.0641], ["N", 0.1667, 0.8333, 0.0641], ["N", 0.0, 0.0, 0.0641], ["N", 0.1667, 0.3333, 0.0641], ["N", 0.3333, 0.6667, 0.0641], ["N", 0.3333, 0.1667, 0.0641], ["N", 0.5, 0.5, 0.0641], ["N", 0.6667, 0.8333, 0.0641], ["N", 0.5, 0.0, 0.0641], ["N", 0.6667, 0.3333, 0.0641], ["N", 0.8333, 0.6667, 0.0641], ["N", 0.8333, 0.1667, 0.0641], ["Ga", 0.0, 0.5, 0.1029], ["Ga", 0.1667, 0.8333, 0.1029], ["Ga", 0.0, 0.0, 0.1029], ["Ga", 0.1667, 0.3333, 0.1029], ["Ga", 0.3333, 0.6667, 0.1029], ["Ga", 0.3333, 0.1667, 0.1029], ["Ga", 0.5, 0.5, 0.1029], ["Ga", 0.6667, 0.8333, 0.1029], ["Ga", 0.5, 0.0, 0.1029], ["Ga", 0.6667, 0.3333, 0.1029], ["Ga", 0.8333, 0.6667, 0.1029], ["Ga", 0.8333, 0.1667, 0.1029], ["N", 0.1667, 0.6667, 0.1156], ["N", 0.3333, 1.0, 0.1156], ["N", 0.1667, 0.1667, 0.1156], ["N", 0.3333, 0.5, 0.1156], ["N", 0.5, 0.8333, 0.1156], ["N", 0.5, 0.3333, 0.1156], ["N", 0.6667, 0.6667, 0.1156], ["N", 0.8333, 1.0, 0.1156], ["N", 0.6667, 0.1667, 0.1156], ["N", 0.8333, 0.5, 0.1156], ["N", 0.0, 0.8333, 0.1156], ["N", 1.0, 0.3333, 0.1156], ["Ga", 0.1667, 0.6667, 0.1543], ["Ga", 0.3333, 1.0, 0.1543], ["Ga", 0.1667, 0.1667, 0.1543], ["Ga", 0.3333, 0.5, 0.1543], ["Ga", 0.5, 0.8333, 0.1543], ["Ga", 0.5, 0.3333, 0.1543], ["Ga", 0.6667, 0.6667, 0.1543], ["Ga", 0.8333, 1.0, 0.1543], ["Ga", 0.6667, 0.1667, 0.1543], ["Ga", 0.8333, 0.5, 0.1543], ["Ga", 0.0, 0.8333, 0.1543], ["Ga", 1.0, 0.3333, 0.1543], ["N", 0.0, 0.5, 0.167], ["N", 0.1667, 0.8333, 0.167], ["N", 0.0, 0.0, 0.167], ["N", 0.1667, 0.3333, 0.167], ["N", 0.3333, 0.6667, 0.167], ["N", 0.3333, 0.1667, 0.167], ["N", 0.5, 0.5, 0.167], ["N", 0.6667, 0.8333, 0.167], ["N", 0.5, 0.0, 0.167], ["N", 0.6667, 0.3333, 0.167], ["N", 0.8333, 0.6667, 0.167], ["N", 0.8333, 0.1667, 0.167], ["Ga", 0.0, 0.5, 0.2058], ["Ga", 0.1667, 0.8333, 0.2058], ["Ga", 0.0, 0.0, 0.2058], ["Ga", 0.1667, 0.3333, 0.2058], ["Ga", 0.3333, 0.6667, 0.2058], ["Ga", 0.3333, 0.1667, 0.2058], ["Ga", 0.5, 0.5, 0.2058], ["Ga", 0.6667, 0.8333, 0.2058], ["Ga", 0.5, 0.0, 0.2058], ["Ga", 0.6667, 0.3333, 0.2058], ["Ga", 0.8333, 0.6667, 0.2058], ["Ga", 0.8333, 0.1667, 0.2058], ["N", 0.1667, 0.6667, 0.2185], ["N", 0.3333, 1.0, 0.2185], ["N", 0.1667, 0.1667, 0.2185], ["N", 0.3333, 0.5, 0.2185], ["N", 0.5, 0.8333, 0.2185], ["N", 0.5, 0.3333, 0.2185], ["N", 0.6667, 0.6667, 0.2185], ["N", 0.8333, 1.0, 0.2185], ["N", 0.6667, 0.1667, 0.2185], ["N", 0.8333, 0.5, 0.2185], ["N", 0.0, 0.8333, 0.2185], ["N", 1.0, 0.3333, 0.2185], ["H", 0.3333, 1.0, 0.2387], ["H", 0.1667, 0.1667, 0.2387], ["H", 0.3333, 0.5, 0.2387], ["H", 0.5, 0.8333, 0.2387], ["H", 0.6667, 0.6667, 0.2387], ["H", 0.6667, 0.1667, 0.2387], ["H", 0.8333, 0.5, 0.2387], ["H", 0.0, 0.8333, 0.2387], ["H", 1.0, 0.3333, 0.2387], ["O", 0.2798, 0.6363, 0.9619], ["Lu", 0.4013, 0.1631, 0.8767], ["Ba", 0.0856, 0.2076, 0.8725], ["O", 0.9821, 0.9507, 0.7016], ["O", 0.9361, 0.6379, 0.7835], ["O", 0.362, 0.2584, 0.7792], ["Lu", 0.3232, 0.347, 0.8115], ["O", 0.3891, 0.3015, 0.9055], ["Lu", 0.6636, 0.1576, 0.9388], ["O", 0.2662, 0.0995, 0.5886], ["O", 0.1603, 0.8776, 0.7524], ["O", 0.8026, 0.7369, 0.9074], ["O", 0.0098, 0.01, 0.9123], ["Lu", 0.3737, 0.0057, 0.6113], ["O", 0.6492, 0.4144, 0.7486], ["O", 0.0986, 0.3288, 0.6837], ["O", 0.4718, 0.5477, 0.7961], ["Lu", 0.4049, 0.1047, 0.6711], ["O", 0.6988, 0.7347, 0.6424], ["O", 0.9462, 0.9762, 0.9655], ["O", 0.1715, 0.8963, 0.9636], ["O", 0.3628, 0.2439, 0.8409], ["O", 0.0614, 0.7286, 0.9144], ["Lu", 0.0496, 0.12, 0.6759], ["Ba", 0.3209, 0.8393, 0.9314], ["O", 0.2604, 0.9309, 0.6959], ["O", 0.4495, 0.2014, 0.6327], ["O", 0.8246, 0.8836, 0.7937], ["O", 0.9102, 0.9231, 0.8589], ["O", 0.5445, 0.2007, 0.7017], ["Lu", 0.3471, 0.4163, 0.6874], ["O", 0.0724, 0.3371, 0.914], ["Lu", 0.7793, 0.8998, 0.8918], ["Ba", 0.7556, 0.6762, 0.8219], ["Lu", 0.6691, 0.1001, 0.8808], ["O", 0.647, 0.3136, 0.9621], ["O", 0.4042, 0.6085, 0.6677], ["Lu", 0.8769, 0.8522, 0.622], ["O", 0.4074, 0.9324, 0.6479], ["Ba", 0.8625, 0.1259, 0.8085], ["Lu", 0.4931, 0.4708, 0.757], ["O", 0.852, 0.6463, 0.9629], ["O", 0.5482, 0.0235, 0.592], ["O", 0.9598, 0.6842, 0.85], ["Lu", 0.7039, 0.4265, 0.7072], ["O", 0.4805, 0.8466, 0.7059], ["Ba", 0.6769, 0.1047, 0.7246], ["Lu", 0.0376, 0.7965, 0.6873], ["Ba", 0.3479, 0.1804, 0.948], ["O", 0.5876, 0.8763, 0.8757], ["O", 0.1105, 0.2355, 0.8184], ["Lu", 0.0299, 0.6336, 0.6192], ["Lu", 0.0071, 0.8184, 0.8814], ["O", 0.7546, 0.3215, 0.9057], ["O", 0.2756, 0.8769, 0.813], ["Ba", 0.3442, 0.8357, 0.8562], ["O", 0.9661, 0.0702, 0.6381], ["O", 0.2647, 0.1985, 0.6736], ["O", 0.008, 0.1782, 0.5779], ["O", 0.8725, 0.4367, 0.644], ["Ba", 0.0958, 0.4251, 0.7383], ["O", 0.5578, 0.4614, 0.6835], ["O", 0.469, 0.4905, 0.5955], ["O", 0.7378, 0.8681, 0.5917], ["O", 0.1653, 0.6141, 0.6458], ["O", 0.5012, 0.0049, 0.9639], ["Ba", 0.5284, 0.7854, 0.7757], ["O", 0.7686, 0.0568, 0.9165], ["Ba", 0.3201, 0.4813, 0.9288], ["Lu", 0.9741, 0.149, 0.9386], ["O", 0.8521, 0.1913, 0.8574], ["Ba", 0.5022, 0.7292, 0.6186], ["Ba", 0.8425, 0.2151, 0.6173], ["O", 0.8499, 0.2106, 0.964], ["Ba", 0.8481, 0.4224, 0.8552], ["O", 0.8625, 0.3668, 0.7069], ["Ba", 0.6581, 0.4909, 0.9258], ["Ba", 0.6543, 0.7351, 0.6922], ["Lu", 0.3139, 0.8328, 0.7298], ["Ba", 0.6571, 0.4757, 0.6342], ["O", 0.8631, 0.6728, 0.5962], ["O", 0.4713, 0.9924, 0.7556], ["O", 0.6125, 0.6786, 0.7443], ["Lu", 0.3269, 0.7508, 0.6732], ["O", 0.8508, 0.6441, 0.7045], ["Lu", 0.9749, 0.8324, 0.9406], ["O", 0.0052, 0.7874, 0.6458], ["O", 0.7122, 0.3813, 0.8129], ["Lu", 0.8005, 0.4268, 0.7763], ["Ba", 0.9722, 0.4782, 0.9353], ["Ba", 0.4872, 0.14, 0.8032], ["O", 0.1659, 0.2826, 0.9629], ["O", 0.9798, 0.4573, 0.5914], ["Ba", 0.885, 0.796, 0.7492], ["O", 0.3264, 0.3937, 0.7288], ["O", 0.2561, 0.6688, 0.7603], ["Lu", 0.0153, 0.4668, 0.6757], ["O", 0.5257, 0.1008, 0.853], ["O", 0.4841, 0.4684, 0.9622], ["O", 0.2015, 0.8065, 0.5939], ["O", 0.4891, 0.0797, 0.9094], ["Ba", 0.3049, 0.1296, 0.7344], ["Lu", 0.1544, 0.75, 0.7824], ["Ba", 0.2618, 0.2675, 0.6194], ["O", 0.8725, 0.2888, 0.7688], ["O", 0.1481, 0.6499, 0.7008], ["O", 0.2163, 0.9722, 0.8712], ["Ba", 0.1062, 0.9857, 0.8227]]}, "structure_after_r2scan": {"lattice_angstrom": [[9.567, 5.524, 0.0], [-9.567, 5.524, 0.0], [0.0, 0.0, 50.48]], "sites_fractional": [["Ga", 0.9984, 0.499, 0.5566], ["Ga", 0.1717, 0.8376, 0.5592], ["Ga", 0.0117, 0.0219, 0.5565], ["Ga", 0.1517, 0.3223, 0.5532], ["Ga", 0.3299, 0.6675, 0.5496], ["Ga", 0.3267, 0.1566, 0.5555], ["Ga", 0.4967, 0.5006, 0.5602], ["Ga", 0.6795, 0.8376, 0.5578], ["Ga", 0.5112, 0.0046, 0.557], ["Ga", 0.6718, 0.336, 0.55], ["Ga", 0.8368, 0.674, 0.5601], ["Ga", 0.857, 0.1693, 0.5526], ["N", 0.1631, 0.6676, 0.5428], ["N", 0.3417, 0.9977, 0.543], ["N", 0.1756, 0.1733, 0.5401], ["N", 0.3274, 0.4961, 0.5443], ["N", 0.5052, 0.8327, 0.5444], ["N", 0.4991, 0.3311, 0.5452], ["N", 0.6654, 0.6632, 0.545], ["N", 0.8368, 0.9975, 0.5409], ["N", 0.6814, 0.1712, 0.5436], ["N", 0.8351, 0.5076, 0.5434], ["N", 0.0057, 0.8438, 0.5459], ["N", 0.0023, 0.3431, 0.5398], ["Ga", 0.1643, 0.6671, 0.5042], ["Ga", 0.3334, 0.9986, 0.505], ["Ga", 0.1668, 0.1663, 0.503], ["Ga", 0.3328, 0.4978, 0.5045], ["Ga", 0.503, 0.835, 0.5047], ["Ga", 0.4976, 0.3331, 0.505], ["Ga", 0.6672, 0.666, 0.5062], ["Ga", 0.8338, 0.9986, 0.5035], ["Ga", 0.6684, 0.1659, 0.5041], ["Ga", 0.8355, 0.5037, 0.5045], ["Ga", 0.0009, 0.8352, 0.5064], ["Ga", 0.0005, 0.3352, 0.5027], ["N", 0.0, 0.5, 0.4917], ["N", 0.1667, 0.8333, 0.4917], ["N", 0.0, 0.0, 0.4917], ["N", 0.1667, 0.3333, 0.4917], ["N", 0.3333, 0.6667, 0.4917], ["N", 0.3333, 0.1667, 0.4917], ["N", 0.5, 0.5, 0.4917], ["N", 0.6667, 0.8333, 0.4917], ["N", 0.5, 0.0, 0.4917], ["N", 0.6667, 0.3333, 0.4917], ["N", 0.8333, 0.6667, 0.4917], ["N", 0.8333, 0.1667, 0.4917], ["Ga", 0.0, 0.5, 0.4529], ["Ga", 0.1667, 0.8333, 0.4529], ["Ga", 0.0, 0.0, 0.4529], ["Ga", 0.1667, 0.3333, 0.4529], ["Ga", 0.3333, 0.6667, 0.4529], ["Ga", 0.3333, 0.1667, 0.4529], ["Ga", 0.5, 0.5, 0.4529], ["Ga", 0.6667, 0.8333, 0.4529], ["Ga", 0.5, 0.0, 0.4529], ["Ga", 0.6667, 0.3333, 0.4529], ["Ga", 0.8333, 0.6667, 0.4529], ["Ga", 0.8333, 0.1667, 0.4529], ["N", 0.1667, 0.6667, 0.4402], ["N", 0.3333, 1.0, 0.4402], ["N", 0.1667, 0.1667, 0.4402], ["N", 0.3333, 0.5, 0.4402], ["N", 0.5, 0.8333, 0.4402], ["N", 0.5, 0.3333, 0.4402], ["N", 0.6667, 0.6667, 0.4402], ["N", 0.8333, 1.0, 0.4402], ["N", 0.6667, 0.1667, 0.4402], ["N", 0.8333, 0.5, 0.4402], ["N", 0.0, 0.8333, 0.4402], ["N", 1.0, 0.3333, 0.4402], ["Ga", 0.1667, 0.6667, 0.4015], ["Ga", 0.3333, 1.0, 0.4015], ["Ga", 0.1667, 0.1667, 0.4015], ["Ga", 0.3333, 0.5, 0.4015], ["Ga", 0.5, 0.8333, 0.4015], ["Ga", 0.5, 0.3333, 0.4015], ["Ga", 0.6667, 0.6667, 0.4015], ["Ga", 0.8333, 1.0, 0.4015], ["Ga", 0.6667, 0.1667, 0.4015], ["Ga", 0.8333, 0.5, 0.4015], ["Ga", 0.0, 0.8333, 0.4015], ["Ga", 1.0, 0.3333, 0.4015], ["N", 0.0, 0.5, 0.3888], ["N", 0.1667, 0.8333, 0.3888], ["N", 0.0, 0.0, 0.3888], ["N", 0.1667, 0.3333, 0.3888], ["N", 0.3333, 0.6667, 0.3888], ["N", 0.3333, 0.1667, 0.3888], ["N", 0.5, 0.5, 0.3888], ["N", 0.6667, 0.8333, 0.3888], ["N", 0.5, 0.0, 0.3888], ["N", 0.6667, 0.3333, 0.3888], ["N", 0.8333, 0.6667, 0.3888], ["N", 0.8333, 0.1667, 0.3888], ["Ga", 0.0, 0.5, 0.35], ["Ga", 0.1667, 0.8333, 0.35], ["Ga", 0.0, 0.0, 0.35], ["Ga", 0.1667, 0.3333, 0.35], ["Ga", 0.3333, 0.6667, 0.35], ["Ga", 0.3333, 0.1667, 0.35], ["Ga", 0.5, 0.5, 0.35], ["Ga", 0.6667, 0.8333, 0.35], ["Ga", 0.5, 0.0, 0.35], ["Ga", 0.6667, 0.3333, 0.35], ["Ga", 0.8333, 0.6667, 0.35], ["Ga", 0.8333, 0.1667, 0.35], ["N", 0.1667, 0.6667, 0.3373], ["N", 0.3333, 1.0, 0.3373], ["N", 0.1667, 0.1667, 0.3373], ["N", 0.3333, 0.5, 0.3373], ["N", 0.5, 0.8333, 0.3373], ["N", 0.5, 0.3333, 0.3373], ["N", 0.6667, 0.6667, 0.3373], ["N", 0.8333, 1.0, 0.3373], ["N", 0.6667, 0.1667, 0.3373], ["N", 0.8333, 0.5, 0.3373], ["N", 0.0, 0.8333, 0.3373], ["N", 1.0, 0.3333, 0.3373], ["H", 0.3333, 1.0, 0.3171], ["H", 0.1667, 0.1667, 0.3171], ["H", 0.3333, 0.5, 0.3171], ["H", 0.5, 0.8333, 0.3171], ["H", 0.6667, 0.6667, 0.3171], ["H", 0.6667, 0.1667, 0.3171], ["H", 0.8333, 0.5, 0.3171], ["H", 0.0, 0.8333, 0.3171], ["H", 1.0, 0.3333, 0.3171], ["Ga", 0.9998, 0.5008, 0.0068], ["Ga", 0.1623, 0.8418, 0.9976], ["Ga", 0.9909, 0.995, 0.9997], ["Ga", 0.1681, 0.329, 0.9973], ["Ga", 0.3228, 0.6598, 0.9967], ["Ga", 0.3305, 0.1639, 0.0096], ["Ga", 0.4941, 0.4968, 0.9973], ["Ga", 0.6662, 0.8338, 0.0054], ["Ga", 0.5006, 0.999, 0.9991], ["Ga", 0.6604, 0.3273, 0.9979], ["Ga", 0.8335, 0.6631, 0.9979], ["Ga", 0.8319, 0.1729, 0.9991], ["N", 0.1641, 0.6737, 0.0122], ["N", 0.3335, 0.997, 0.0135], ["N", 0.1601, 0.1605, 0.0135], ["N", 0.3293, 0.4979, 0.0118], ["N", 0.4937, 0.8266, 0.0118], ["N", 0.4987, 0.3341, 0.0133], ["N", 0.6653, 0.6641, 0.0114], ["N", 0.8288, 0.0048, 0.0136], ["N", 0.6643, 0.1658, 0.0131], ["N", 0.8276, 0.4939, 0.0126], ["N", 0.9943, 0.8309, 0.013], ["N", 0.0045, 0.3346, 0.0128], ["Ga", 0.1685, 0.6698, 0.0512], ["Ga", 0.3334, 0.9968, 0.0521], ["Ga", 0.1631, 0.1662, 0.0521], ["Ga", 0.3327, 0.4998, 0.0501], ["Ga", 0.4976, 0.8321, 0.051], ["Ga", 0.5028, 0.3364, 0.0519], ["Ga", 0.6666, 0.6649, 0.0509], ["Ga", 0.8337, 0.0019, 0.0519], ["Ga", 0.6665, 0.1668, 0.0509], ["Ga", 0.8308, 0.4992, 0.0515], ["Ga", 0.9995, 0.8328, 0.0508], ["Ga", 0.001, 0.3319, 0.0516], ["N", 0.0, 0.5, 0.0641], ["N", 0.1667, 0.8333, 0.0641], ["N", 0.0, 0.0, 0.0641], ["N", 0.1667, 0.3333, 0.0641], ["N", 0.3333, 0.6667, 0.0641], ["N", 0.3333, 0.1667, 0.0641], ["N", 0.5, 0.5, 0.0641], ["N", 0.6667, 0.8333, 0.0641], ["N", 0.5, 0.0, 0.0641], ["N", 0.6667, 0.3333, 0.0641], ["N", 0.8333, 0.6667, 0.0641], ["N", 0.8333, 0.1667, 0.0641], ["Ga", 0.0, 0.5, 0.1029], ["Ga", 0.1667, 0.8333, 0.1029], ["Ga", 0.0, 0.0, 0.1029], ["Ga", 0.1667, 0.3333, 0.1029], ["Ga", 0.3333, 0.6667, 0.1029], ["Ga", 0.3333, 0.1667, 0.1029], ["Ga", 0.5, 0.5, 0.1029], ["Ga", 0.6667, 0.8333, 0.1029], ["Ga", 0.5, 0.0, 0.1029], ["Ga", 0.6667, 0.3333, 0.1029], ["Ga", 0.8333, 0.6667, 0.1029], ["Ga", 0.8333, 0.1667, 0.1029], ["N", 0.1667, 0.6667, 0.1156], ["N", 0.3333, 1.0, 0.1156], ["N", 0.1667, 0.1667, 0.1156], ["N", 0.3333, 0.5, 0.1156], ["N", 0.5, 0.8333, 0.1156], ["N", 0.5, 0.3333, 0.1156], ["N", 0.6667, 0.6667, 0.1156], ["N", 0.8333, 1.0, 0.1156], ["N", 0.6667, 0.1667, 0.1156], ["N", 0.8333, 0.5, 0.1156], ["N", 0.0, 0.8333, 0.1156], ["N", 1.0, 0.3333, 0.1156], ["Ga", 0.1667, 0.6667, 0.1543], ["Ga", 0.3333, 1.0, 0.1543], ["Ga", 0.1667, 0.1667, 0.1543], ["Ga", 0.3333, 0.5, 0.1543], ["Ga", 0.5, 0.8333, 0.1543], ["Ga", 0.5, 0.3333, 0.1543], ["Ga", 0.6667, 0.6667, 0.1543], ["Ga", 0.8333, 1.0, 0.1543], ["Ga", 0.6667, 0.1667, 0.1543], ["Ga", 0.8333, 0.5, 0.1543], ["Ga", 0.0, 0.8333, 0.1543], ["Ga", 1.0, 0.3333, 0.1543], ["N", 0.0, 0.5, 0.167], ["N", 0.1667, 0.8333, 0.167], ["N", 0.0, 0.0, 0.167], ["N", 0.1667, 0.3333, 0.167], ["N", 0.3333, 0.6667, 0.167], ["N", 0.3333, 0.1667, 0.167], ["N", 0.5, 0.5, 0.167], ["N", 0.6667, 0.8333, 0.167], ["N", 0.5, 0.0, 0.167], ["N", 0.6667, 0.3333, 0.167], ["N", 0.8333, 0.6667, 0.167], ["N", 0.8333, 0.1667, 0.167], ["Ga", 0.0, 0.5, 0.2058], ["Ga", 0.1667, 0.8333, 0.2058], ["Ga", 0.0, 0.0, 0.2058], ["Ga", 0.1667, 0.3333, 0.2058], ["Ga", 0.3333, 0.6667, 0.2058], ["Ga", 0.3333, 0.1667, 0.2058], ["Ga", 0.5, 0.5, 0.2058], ["Ga", 0.6667, 0.8333, 0.2058], ["Ga", 0.5, 0.0, 0.2058], ["Ga", 0.6667, 0.3333, 0.2058], ["Ga", 0.8333, 0.6667, 0.2058], ["Ga", 0.8333, 0.1667, 0.2058], ["N", 0.1667, 0.6667, 0.2185], ["N", 0.3333, 1.0, 0.2185], ["N", 0.1667, 0.1667, 0.2185], ["N", 0.3333, 0.5, 0.2185], ["N", 0.5, 0.8333, 0.2185], ["N", 0.5, 0.3333, 0.2185], ["N", 0.6667, 0.6667, 0.2185], ["N", 0.8333, 1.0, 0.2185], ["N", 0.6667, 0.1667, 0.2185], ["N", 0.8333, 0.5, 0.2185], ["N", 0.0, 0.8333, 0.2185], ["N", 1.0, 0.3333, 0.2185], ["H", 0.3333, 1.0, 0.2387], ["H", 0.1667, 0.1667, 0.2387], ["H", 0.3333, 0.5, 0.2387], ["H", 0.5, 0.8333, 0.2387], ["H", 0.6667, 0.6667, 0.2387], ["H", 0.6667, 0.1667, 0.2387], ["H", 0.8333, 0.5, 0.2387], ["H", 0.0, 0.8333, 0.2387], ["H", 1.0, 0.3333, 0.2387], ["O", 0.2747, 0.6373, 0.9623], ["Lu", 0.3902, 0.165, 0.8764], ["Ba", 0.068, 0.2095, 0.8716], ["O", 0.9628, 0.9568, 0.7008], ["O", 0.9145, 0.6528, 0.7828], ["O", 0.3444, 0.2696, 0.7806], ["Lu", 0.3154, 0.3625, 0.8131], ["O", 0.3873, 0.3088, 0.9059], ["Lu", 0.6585, 0.1579, 0.9386], ["O", 0.2384, 0.0844, 0.5871], ["O", 0.1486, 0.8942, 0.7542], ["O", 0.7959, 0.7366, 0.9077], ["O", 0.0044, 0.0107, 0.9126], ["Lu", 0.3611, 0.0057, 0.6117], ["O", 0.6237, 0.4145, 0.7484], ["O", 0.0837, 0.3379, 0.6836], ["O", 0.465, 0.5637, 0.7973], ["Lu", 0.3865, 0.1097, 0.6712], ["O", 0.6867, 0.7386, 0.6427], ["O", 0.937, 0.9738, 0.9657], ["O", 0.1684, 0.898, 0.9635], ["O", 0.3417, 0.2447, 0.8419], ["O", 0.0571, 0.7322, 0.9139], ["Lu", 0.0341, 0.1282, 0.6761], ["Ba", 0.3171, 0.8397, 0.9301], ["O", 0.2445, 0.9412, 0.6965], ["O", 0.4302, 0.2021, 0.6313], ["O", 0.8071, 0.9007, 0.7926], ["O", 0.8989, 0.9217, 0.8589], ["O", 0.5306, 0.2086, 0.7006], ["Lu", 0.3312, 0.4244, 0.6875], ["O", 0.0703, 0.3401, 0.914], ["Lu", 0.7698, 0.8982, 0.8921], ["Ba", 0.7494, 0.6899, 0.8205], ["Lu", 0.658, 0.1006, 0.8803], ["O", 0.6359, 0.3092, 0.9626], ["O", 0.3918, 0.6173, 0.6676], ["Lu", 0.8651, 0.8558, 0.6226], ["O", 0.3954, 0.939, 0.6482], ["Ba", 0.8534, 0.1438, 0.807], ["Lu", 0.4777, 0.4832, 0.7578], ["O", 0.851, 0.6462, 0.963], ["O", 0.541, 0.0349, 0.5921], ["O", 0.9586, 0.6851, 0.8488], ["Lu", 0.6852, 0.4345, 0.7075], ["O", 0.4636, 0.8533, 0.7063], ["Ba", 0.6664, 0.1168, 0.7242], ["Lu", 0.0216, 0.8022, 0.6874], ["Ba", 0.3426, 0.1813, 0.9468], ["O", 0.5764, 0.8767, 0.8769], ["O", 0.1014, 0.256, 0.8191], ["Lu", 0.0174, 0.6351, 0.6194], ["Lu", 0.9998, 0.8184, 0.8801], ["O", 0.7476, 0.3228, 0.9062], ["O", 0.2643, 0.8909, 0.8127], ["Ba", 0.329, 0.8375, 0.8546], ["O", 0.9547, 0.0754, 0.6377], ["O", 0.2487, 0.2067, 0.6726], ["O", 0.0092, 0.1818, 0.5783], ["O", 0.8586, 0.4405, 0.6428], ["Ba", 0.0833, 0.4402, 0.7383], ["O", 0.5405, 0.4673, 0.683], ["O", 0.4571, 0.4906, 0.5951], ["O", 0.7278, 0.8744, 0.5921], ["O", 0.1523, 0.6193, 0.6458], ["O", 0.5012, 0.9964, 0.9638], ["Ba", 0.5214, 0.8018, 0.7766], ["O", 0.7662, 0.0621, 0.9162], ["Ba", 0.3175, 0.4846, 0.9286], ["Lu", 0.9696, 0.1495, 0.9382], ["O", 0.8394, 0.1982, 0.8567], ["Ba", 0.4849, 0.7255, 0.6199], ["Ba", 0.8308, 0.2198, 0.6185], ["O", 0.8478, 0.2145, 0.9641], ["Ba", 0.824, 0.423, 0.8543], ["O", 0.8441, 0.3762, 0.7062], ["Ba", 0.653, 0.4894, 0.9255], ["Ba", 0.6386, 0.7433, 0.6932], ["Lu", 0.3023, 0.8469, 0.7307], ["Ba", 0.641, 0.4785, 0.6358], ["O", 0.8559, 0.679, 0.5958], ["O", 0.4617, 0.0107, 0.755], ["O", 0.6001, 0.6901, 0.745], ["Lu", 0.3112, 0.7574, 0.6738], ["O", 0.8334, 0.6527, 0.7045], ["Lu", 0.9693, 0.8331, 0.9398], ["O", 0.9937, 0.7906, 0.6453], ["O", 0.6931, 0.3942, 0.8121], ["Lu", 0.7824, 0.4395, 0.7756], ["Ba", 0.9684, 0.4812, 0.9331], ["Ba", 0.4749, 0.1487, 0.8022], ["O", 0.1632, 0.2816, 0.963], ["O", 0.9742, 0.4582, 0.5911], ["Ba", 0.8754, 0.8162, 0.7489], ["O", 0.3138, 0.4066, 0.7289], ["O", 0.2403, 0.6815, 0.7606], ["Lu", 0.9985, 0.4735, 0.6759], ["O", 0.5163, 0.1071, 0.8528], ["O", 0.4819, 0.4733, 0.9623], ["O", 0.1974, 0.8025, 0.5934], ["O", 0.4798, 0.0834, 0.9102], ["Ba", 0.3021, 0.1449, 0.7354], ["Lu", 0.1354, 0.7582, 0.7832], ["Ba", 0.2419, 0.2614, 0.619], ["O", 0.8591, 0.3043, 0.7683], ["O", 0.1293, 0.6584, 0.7005], ["O", 0.208, 0.9734, 0.8707], ["Ba", 0.1025, 0.0036, 0.8219]]}, "definitions": "The barrier for holes is the channel's valence edge less the insulator's, and that for electrons is the insulator's conduction edge less the channel's. By our own rule, the glass's valence edge passes over one filled level for every 20 anions, which in oxides usually puts it 0.2 to 0.7 eV under the highest, and with nitrogen can put it further. Its conduction edge passes over up to as many empty levels that are spread over fewer than ten atoms.", "run_times": ["r²SCAN and HSE06 on the channel's crystal (4 atoms): 11 s on 16 vCPUs (Intel Xeon).", "melt, quench and vibrations of the glass with PET-MAD, 6 runs (90 atoms): 1,459 to 2,701 s each on 4 vCPUs (AMD EPYC).", "r²SCAN relaxation of the glass in the DFT code, 6 runs (90 atoms): 147 to 677 s each on 16 vCPUs (AMD EPYC, Intel Xeon).", "levels of the glass in the DFT code, once with HSE06 and twice with dielectric-dependent PBE0, 6 runs (90 atoms): 462 to 1,016 s each on 16 vCPUs (AMD EPYC, Intel Xeon).", "melt and quench of the insulator on the channel with PET-MAD, 10 runs (276 atoms): 1,076 to 1,989 s each on 16 vCPUs (AMD EPYC).", "r²SCAN relaxation of the stack in the DFT code, 10 runs (366 atoms): 608 to 1,109 s each on 16 vCPUs (AMD EPYC, Intel Xeon)."]}